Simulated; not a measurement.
{"formula": "Ba8RhPt3", "space_group": "R-3m", "property": "Bader charges", "method": {"name": "r²SCAN+rVV10, with Bader's analysis of the density", "program": "our DFT code", "known_error": "In our tests on over 100 crystals, our DFT code's and VASP's mean charges of an element differed by 0.01 e in the median, and by about 0.3 e at most, in perchlorates, where our DFT code's match a calculation with all the electrons."}, "notes": ["A Bader charge is not an oxidation state: in a salt it's usually smaller, and in an alloy it also counts how the atoms share the space.", "Our own script averages the atoms' charges, and gives any maximum of the density on a bond between two like atoms of a non-metal or metalloid to those atoms.", "Electrons between the atoms, as in an electride, count as an atom's unless the density has a maximum there.", "The values leave out spin–orbit coupling."], "structure": {"cell": {"a": 9.088, "c": 21.904}, "sites": [["Ba", "6c", 0, 0, 0.258], ["Ba", "18h", 0.1635, 0.8365, 0.0751], ["Rh", "3a", 0, 0, 0], ["Pt", "9e", 0.5, 0, 0]], "relaxed_in": "r²SCAN+rVV10", "starting_structure": "a calculated one from the Alexandria database"}, "values": {"mean_charges_e": {"Ba": 0.87, "Rh": -1.8, "Pt": -1.72}, "mean_basin_volumes_Å3": {"Ba": 43.8, "Rh": 41.8, "Pt": 43.2}}, "ground_state": {"method": "r²SCAN+rVV10", "program": "our DFT code", "energy_above_hull_meV_per_atom": 2, "magnetic_order": "none"}, "run_times": {"this_property": ["Our DFT code, r²SCAN+rVV10 single point with Bader charges (12 atoms, 6×6×6 k-mesh): 22 s on 16 vCPUs (AMD EPYC)."]}}